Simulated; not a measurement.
{"formula": "TiS", "space_group": "P6_3/mmc", "property": "Raman spectrum", "method": {"name": "harmonic modes at Γ, from force constants by perturbation theory in r²SCAN", "program": "The DFT code, with our own scripts for the modes and their symmetries", "known_error": "In our tests on 8 metals, half of 23 measured Raman lines were met within 2.1%, but three were 13 to 15% off."}, "notes": ["The lines' areas aren't calculated.", "The k-points can move a metal's low modes far: in our tests a denser mesh raised one by half in one metal, and made a large imaginary one real in another.", "The remaining notes are on the crystal's structure and ground state.", "A real form can lie above another if it is made at high pressure or temperature. DFT can also misrank two forms, as r²SCAN puts rutile above anatase, and hcp Co above bcc."], "caution": "Some of these results are doubtful; see the notes after them.", "structure": {"cell": {"a": 3.266, "c": 6.418}, "sites": [["Ti", "2a", 0, 0, 0], ["S", "2c", "1/3", "2/3", 0.25]], "relaxed_in": "r²SCAN", "starting_structure": "a measured one from the Crystallography Open Database"}, "values": {"lines_allowed_by_symmetry": 1, "strongest_line_cm-1": 282, "strongest_line_percent_of_area": null, "strongest_line_efficiency_1e-9_per_cm_per_sr": null, "total_efficiency_1e-9_per_cm_per_sr": null, "lines": [{"frequency_cm-1": 282, "symmetry": "E2g", "kinetic_energy_and_motion": "S 100%"}], "optical_modes_by_where_symmetry_allows_them": {"Raman": "E2g", "infrared": "A2u + E1u", "neither Raman nor infrared": "B1g + B2u + E2u"}}, "ground_state": {"method": "r²SCAN", "program": "dft", "energy_above_hull_meV_per_atom": 65, "magnetic_order": "none"}, "notes_on_the_results": {"notes": ["In r²SCAN the crystal has no gap, so any laser would be in resonance.", "A separate calculation of its harmonic spectrum, by frozen waves, found no imaginary mode at its own wavevectors.", "The remaining notes are on the crystal's structure and ground state.", "The crystal lies 65 meV per atom above another structure of this formula, one from the Materials Project in space group P-6m2."]}, "run_times": {"this_property": ["r²SCAN DFPT Γ-point phonons with their ground state (4 atoms, 4,000 k-points): 2.1 min on 16 vCPUs (AMD EPYC)."]}}